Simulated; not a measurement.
{"formula": "HgIn4P4S", "space_group": "R3m", "property": "point defect", "of": {"defect": "P vacancy", "site": ["P", "3a", 0, 0, 0.0481]}, "method": {"name": "DD-RSH-CAM supercell at one k-point, with the atoms held where r²SCAN+rVV10 left them after a search in PBEsol, and corrected for its size", "program": "VASP 6.6.1, with our DFT code for the band gap and the permittivities, and pydefect 0.10.1 for the correction", "known_error": "Seven anion vacancies' levels were 0.2 eV from measured ones on average."}, "notes": ["Charges from +3 to −3 were calculated, in a supercell of 70 atoms whose images lie 11.0 Å apart. There, at one mean-value k-point, away from Γ, VASP relaxed 21 defect structures with PBEsol, and then, with r²SCAN+rVV10, the best at each charge that the defect held. A relaxation stops, often at its first step in the second functional, once it is predicted to gain under 4 meV more in the first or 8 meV in the second, and that gain is counted. One that runs out of steps may have up to 50 meV left. The size correction (after Kumagai and Oba) uses a static permittivity of 13.1 to 15.1 by axis. Of three sites it is on the one that is lowest at a charge of +3, by 0.45 and 0.60 eV in PBEsol. Its other charges were started only there, and on another site its levels may differ. Of the four sites that P has, only three were calculated.", "VASP then ran DD-RSH-CAM on four of the defect's structures and on the perfect cell, with the atoms held. Those are the states that were stable in r²SCAN or might become so, and the hybrid hasn't tested any other charge. The valence-band top is the perfect cell's highest level, moved by r²SCAN's step from its k-point to the true top, and the gap of 1.2 eV is DD-RSH-CAM's by our DFT code. These values leave out spin–orbit coupling, which narrows the ground state's gap by 0.04 eV. DD-RSH-CAM's share of exact exchange falls from 100% at short range to 11% at long range, which is the inverse of the crystal's electronic permittivity, and is half way between at 0.4 Å.", "Only the nearest neighbours are listed, so longer bonds may be left out.", "The remaining notes are on the crystal's structure and ground state.", "Without spin–orbit coupling, a narrow gap in r²SCAN+rVV10 of a compound of Sb, Te, Hg or Tl can be too wide as well as too narrow."], "caution": "Some of these results are doubtful; see the notes after them.", "values": {"host_band_gap_eV": 1.24, "stable_charges": null, "transition_levels": [{"charges": "+3/+1", "above_valence_band_eV": null, "below_conduction_band_eV": null}, {"charges": "+1/-1", "above_valence_band_eV": null, "below_conduction_band_eV": null}]}, "structure": {"cell": {"a": 4.158, "c": 51.099}, "sites": [["Hg", "3a", 0, 0, 0], ["In", "3a", 0, 0, 0.1974], ["In", "3a", 0, 0, 0.3976], ["In", "3a", 0, 0, 0.5969], ["In", "3a", 0, 0, 0.7975], ["P", "3a", 0, 0, 0.0481], ["P", "3a", 0, 0, 0.2474], ["P", "3a", 0, 0, 0.4477], ["P", "3a", 0, 0, 0.8475], ["S", "3a", 0, 0, 0.6455]], "relaxed_in": "r²SCAN+rVV10", "starting_structure": "a calculated one, made by putting other elements into a structure from the Materials Project or the Crystallography Open Database and relaxing it with the learned potential PET-OMat"}, "ground_state": {"method": "r²SCAN+rVV10", "program": "our DFT code", "energy_above_hull_meV_per_atom": 26, "magnetic_order": "none"}, "notes_on_the_results": {"notes": ["As the Fermi level rises through the gap, the defect's charge seems to go from +3 to +1, then −1. (+3/+1) isn't settled: at a charge of +2, the search for a trapped electron found only one that has at most a quarter of its orbital on any one atom, and whose depth this method can't give. Such a carrier can still be a small polaron that one atom shares with its neighbours. By r²SCAN or r²SCAN+rVV10, with the self-interaction taken out, most that we examined had over two thirds of their orbital on seven atoms. Whatever that state's energy, the charges +3 and +1 cross 0.36 eV above the valence-band top and 0.87 eV below the conduction-band bottom. The charge of +1 may not be stable at all, since the state at a charge of +2 may lie lower. (+1/−1) isn't settled, and came out 1.11 eV above the valence-band top and 0.13 eV below the conduction-band bottom. It takes more than one electron at once (negative U), and there the charge 0 lies 0.13 eV higher by a hydrogen-like estimate.", "Counting from the valence-band top, the study from r²SCAN+rVV10's energies, in HSE06's gap of 1.2 eV, has (+3/+1) unsettled at 0.09 eV; (+1/−1) at 0.85 eV. That puts (+1/−1) 0.32 eV below HSE06's conduction-band bottom. Not all of that study's levels are settled.", "At a charge of +3, its nearest Hg (at first 2.46 Å away) moves about 0.9 Å outwards, and its 3 nearest In (at first 2.54 Å away) move about 0.5 Å outwards. At a charge of +1, one Hg atom nearby moves 1.2 Å towards the site, and then has 3 S at 3.04 to 3.10 Å and 3 In at 3.22 to 3.52 Å. At a charge of −1, one Hg atom nearby moves 1.2 Å, and then has 1 In at 2.79 Å and 2 S at 2.82 Å.", "The study in r²SCAN has these doubts, which the hybrid hasn't tested. With the Fermi level at the valence-band top, S on P's site and a distant vacancy of S together cost 1.5 eV less, so there this vacancy may turn into such a pair."]}, "run_times": {"this_property": ["Our DFT code, r²SCAN DFPT permittivity and Born charges with their ground state (10 atoms, 196 k-points, further k-points of its own for the field's response): 1.8 min on 16 vCPUs (AMD EPYC).", "Our DFT code, RPA@r²SCAN dielectric matrix at one q-point with its ground state (10 atoms, 4 k-points, 1,064 empty bands, 150 eV screening cutoff): 19 s on 16 vCPUs (AMD EPYC).", "Our DFT code, DD-RSH-CAM single point (10 atoms, 100 k-points): 35 min on 16 vCPUs (AMD EPYC).", "Our DFT code, DD-RSH-CAM's screened stand-in single point with band energies (10 atoms, 100 k-points, bands at 1 k-point): 37 min on 16 vCPUs (AMD EPYC).", "Our DFT code, r²SCAN single point, 2 runs (10 atoms): 12 s (49 k-points) and 19 s (196 k-points) on 4 vCPUs (AMD EPYC).", "Our DFT code, r²SCAN single point with band energies, 2 runs (10 atoms, 121 k-points): 11 s (bands at 3 k-points) and 28 s (bands at 72 k-points) on 4 vCPUs (AMD EPYC).", "Our DFT code, HSE06 single point with band energies (10 atoms, 100 k-points, bands at 1 k-point): 29 min on 16 vCPUs (AMD EPYC).", "Our DFT code, r²SCAN single point with band energies (10 atoms, 100 k-points, bands at 4 k-points): 9 s on 4 vCPUs (AMD EPYC).", "Our DFT code, r²SCAN DFPT Γ-point phonons, permittivity and Born charges with their ground state (10 atoms, 121 k-points, 800-point k-mesh for the density and further k-points of its own for the field's response): 1.8 min on 16 vCPUs (AMD EPYC).", "pydefect, finite-size charge corrections, 34 runs: 2 to 8 s each on 4 vCPUs (Intel Xeon), summing to 2.1 min.", "Its runs, timed or not, include those on the perfect crystal, and the semilocal search for the defect's structures."]}}